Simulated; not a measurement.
{"formula": "Ti5Si", "space_group": "Cmmm", "property": "electric field gradients and quadrupole couplings", "method": {"name": "r²SCAN", "program": "dft", "known_error": "In our tests on 74 crystals, none a known magnet or with a U, 83 quadrupole couplings lay typically 10% from the measured ones, but small ones can be far off, and in four salts with nearly degenerate d orbitals Fe's Mössbauer splittings were mostly 1.6 to 3 times too large."}, "notes": ["The gradients are for atoms at rest. Vzz is the tensor's principal value of largest size. A coupling is the size of eQVzz/h, for the isotope's tabulated quadrupole moment Q (Stone, IAEA, INDC(NDS)-0833, 2021). A site's number counts its element's sites in the structure's order.", "The gradients are those of the magnetic state, whose order, uneven filling of the orbitals or slight distortion can give a site a gradient or an asymmetry that the structure's symmetry forbids. Where it makes a site's atoms differ, the largest is given. An NQR line leaves out the hyperfine field of that order, which would split it."], "caution": "Some of these results are doubtful; see the notes after them.", "values": {"sites": {"Ti1": {"Vzz_1e21_V_per_m2": -7.14, "asymmetry": 0.03, "Vzz_axis": "along b", "isotope": "49Ti", "quadrupole_coupling_size_MHz": 42.7, "highest_NQR_line_MHz": 9.14}, "Ti2": {"Vzz_1e21_V_per_m2": 1.76, "asymmetry": 0.93, "Vzz_axis": "along c", "isotope": "49Ti", "quadrupole_coupling_size_MHz": 10.5, "highest_NQR_line_MHz": 2.04}, "Ti3": {"Vzz_1e21_V_per_m2": -2.89, "asymmetry": 0.76, "Vzz_axis": "along b", "isotope": "49Ti", "quadrupole_coupling_size_MHz": 17.3, "highest_NQR_line_MHz": 3.48}, "Si": {"Vzz_1e21_V_per_m2": -0.62, "asymmetry": 0.32}}}, "structure": {"cell": {"a": 3.88, "b": 13.118, "c": 3.828}, "sites": [["Ti", "2a", 0, 0, 0], ["Ti", "4i", 0, 0.3455, 0], ["Ti", "4j", 0, 0.1637, 0.5], ["Si", "2c", 0.5, 0, 0.5]], "relaxed_in": "r²SCAN", "starting_structure": "a calculated one from the Alexandria database"}, "ground_state": {"method": "r²SCAN", "program": "dft", "energy_above_hull_meV_per_atom": 75, "magnetic_order": "antiferromagnetic"}, "notes_on_the_results": {"notes": ["At Si, a coarser mesh of k-points may change the gradient by up to a quarter, or by 0.04 × 10²¹ V/m² where it is small.", "Where the asymmetry is near 1, Vzz's sign and axis say little.", "The remaining notes are on the crystal's structure and ground state.", "Another structure of this formula, one from the Materials Project in space group R32, lies 22 meV per atom below the crystal.", "Only some starts reach its moments, and DFT often gives such a metal moments that the real one lacks, so this one's may not be real."]}, "run_times": {"this_property": ["r²SCAN single point with electric field gradients, 2 runs (12 atoms, spin-polarised): 24 s (540 k-points) and 32 s (1,120 k-points) on 16 vCPUs (AMD EPYC)."]}}